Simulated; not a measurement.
{"formula": "Ba2In5P5", "space_group": "Pnma", "property": "point defect", "of": {"defect": "In vacancy", "site": ["In", "4c", 0.3298, 0.25, 0.9725]}, "method": {"name": "r²SCAN+rVV10 supercell at one k-point, searched from several starting structures in PBEsol, corrected for its size, and set against HSE06's band edges", "program": "VASP 6.6.1, with our DFT code for the band edges and the permittivity, and pydefect 0.10.1 for the correction"}, "notes": ["Two or more of the vacancy's holes can bond the anions around it in many ways, and the search began from few of those. In our tests on cations' vacancies a wider one lowered some states by over 1 eV, and changed the stable charges of 25 of 38, mostly by adding a positive one low in the gap. So at the charges that hold that many holes the energy may be too high, and a stable charge or a level may be missing or wrong. Whether a charge more positive than −2 is stable isn't known, since that turns on an energy that this method can't give."], "caution": "Some of these results are doubtful; see the notes after them.", "structure": {"cell": {"a": 17.316, "b": 4.17, "c": 17.519}, "sites": [["Ba", "4c", 0.0196, 0.25, 0.1216], ["Ba", "4c", 0.0415, 0.25, 0.63], ["In", "4c", 0.1576, 0.25, 0.3102], ["In", "4c", 0.1717, 0.25, 0.9412], ["In", "4c", 0.2897, 0.25, 0.6258], ["In", "4c", 0.3134, 0.25, 0.2767], ["In", "4c", 0.3298, 0.25, 0.9725], ["P", "4c", 0.084, 0.25, 0.4412], ["P", "4c", 0.1046, 0.25, 0.8088], ["P", "4c", 0.3025, 0.25, 0.1249], ["P", "4c", 0.3849, 0.25, 0.5116], ["P", "4c", 0.3917, 0.25, 0.7353]], "relaxed_in": "r²SCAN+rVV10", "starting_structure": "a measured one from the Crystallography Open Database"}, "values": {"host_band_gap_eV": 0.86, "stable_charges": null, "transition_levels": [{"charges": "-2/-3", "above_valence_band_eV": null, "below_conduction_band_eV": null}], "formation_energy_with_fermi_level_at_valence_band_top_eV": {"-2": null, "-3": 2.75}, "formation_energy_with_fermi_level_in_mid_gap_eV": null, "growth_for_these_energies": {"favours_the_defect": "most", "chemical_potentials_from_elements_at_0_K_eV": {"In": -0.4}, "in_equilibrium_with": ["solid BaIn₂P₂ from the Materials Project", "solid BaP₃ from the Materials Project"]}, "opposite_growth": {"chemical_potentials_from_elements_at_0_K_eV": {"In": -0.03}, "in_equilibrium_with": ["solid InP from the Materials Project", "solid BaIn₄ from the Materials Project"], "adds_to_formation_energy_eV": 0.37}}, "ground_state": {"method": "r²SCAN+rVV10", "program": "our DFT code", "energy_above_hull_meV_per_atom": 0, "magnetic_order": "none"}, "notes_on_the_results": {"notes": ["Charges from +3 to −3 were calculated, in a supercell of 144 atoms whose images lie 12.5 Å apart. There, at one mean-value k-point, away from Γ, VASP relaxed 19 defect structures with PBEsol, and then, with r²SCAN+rVV10, the best at each charge that the defect held. A relaxation stops, often at its first step in the second functional, once it is predicted to gain under 4 meV more in the first or 8 meV in the second, and that gain is counted. One that runs out of steps may have up to 50 meV left. The size correction (after Kumagai and Oba) uses a static permittivity of 18 to 22 by axis. Of three sites it is on the one that is lowest at a charge of +1, by 0.01 and 0.54 eV in PBEsol. Its other charges were started only there, and on another site its levels may differ. Of the five sites that In has, only three were calculated.", "Aligned by the mean electrostatic potential, HSE06's valence-band top lies 0.15 eV below r²SCAN+rVV10's, and its conduction-band bottom 0.14 eV above r²SCAN+rVV10's, whose gap is 0.57 eV with the supercell's settings. Unless it is said below, a deep level stays put while those edges move, so its depth changes by that edge's shift.", "The level (−2/−3) isn't settled: at a charge of −2, its hole might trap itself in so polar a crystal, and no distortion that would trap it was calculated. Whatever that state's energy, the charges −1 and −3 cross 0.50 eV above the valence-band top and 0.35 eV below the conduction-band bottom.", "At a charge of −1, its 3 nearest P (at first 2.62 to 2.71 Å away) move by under 0.05 Å on average, and its nearest In (at first 2.79 Å away) moves about 0.25 Å outwards. At a charge of −3, its 3 nearest P (at first 2.62 to 2.71 Å away) move about 0.05 Å outwards, and its nearest In (at first 2.79 Å away) moves about 0.6 Å inwards.", "These further numbers aren't settled. A state at a charge of −2 isn't counted, since a carrier might trap itself more deeply. If it is counted, then by r²SCAN+rVV10's own states, at −1, −2 and −3, (−1/−2) lies 0.41 eV above the valence-band top, and (−2/−3) lies 0.26 eV below the conduction-band bottom. The formation energy in mid-gap is then 1.29 eV, under the conditions of growth that favour the defect most.", "These numbers aren't settled, and are only for information. The charges that came out stable are 0, −1 and −3. With the Fermi level at the valence-band top, the formation energy came out at 1.72 eV at a charge of 0, 1.74 eV at −1 and 2.52 eV or less at −2. A bound isn't a run's energy, but that of the next charge with a weakly bound carrier added. Counted from the valence-band top, the runs put the level (0/−1) at 0.03 eV and the level (−1/−3) at 0.50 eV. In mid-gap the formation energy came out at 1.31 eV.", "The remaining notes are on the crystal's structure and ground state.", "At its size, the gap in r²SCAN+rVV10 is typically 20 to 40% too narrow, by our tests, and can be under half the real one."], "on_the_method": {"known_error": "This sort of defect wasn't checked systematically, but donors' levels deeper than 0.1 eV were 0.4 eV from measured ones on average, and anion vacancies' 0.6 eV; formation energies were 0.5 eV off for Schottky and Frenkel pairs, nearly all in halides, and a like calculation of neutral oxygen vacancies was 0.8 eV off."}}, "run_times": {"this_property": ["Our DFT code, r²SCAN single point (48 atoms, 8 k-points): 37 s on 4 vCPUs (AMD EPYC).", "Our DFT code, r²SCAN single point (48 atoms, 40 k-points): 25 s on 16 vCPUs (AMD EPYC).", "Our DFT code, r²SCAN single point with band energies, 2 runs (48 atoms, 24 k-points): 30 s (bands at 5 k-points) and 77 s (bands at 68 k-points) on 16 vCPUs (AMD EPYC).", "Our DFT code, HSE06 single point with band energies (48 atoms, 5 k-points, bands at 1 k-point): 4.8 min on 32 vCPUs (AMD EPYC).", "Our DFT code, r²SCAN single point with band energies (48 atoms, 24 k-points, bands at 4 k-points): 43 s on 4 vCPUs (Intel Xeon 6975P-C).", "Our DFT code, r²SCAN DFPT Γ-point phonons, permittivity and Born charges with their ground state (48 atoms, 40 k-points, further k-points of its own for the field's response): 27 min on 16 vCPUs (AMD EPYC).", "pydefect, finite-size charge corrections, 21 runs: 2 to 4 s each on 4 vCPUs, summing to 58 s.", "Its runs, timed or not, include those on the perfect crystal, and any on an element, but not those behind its hull of competing phases."]}}